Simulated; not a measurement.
{"series": "A vacancy of N, in a stack of amorphous Ta₂O₅ between TiN(001) electrodes, by its depth", "what_changes": "its depth", "about": "These values are gathered from the members' own records, and the series may have further members that aren't given here. A pair of members is compared in the methods that have both. The methods disagree on it if two put it in opposite orders, each by more than any stated margin, and it's otherwise too close to tell if one is within that margin. Signs are counted likewise. A percentage is null where the mean size is within the margin. Agreement between methods doesn't show that they're right.", "quantities": [{"quantity": "the formation energy at the electrode's Fermi level, with atoms from their elements, in eV", "methods_and_checks": ["Plane-wave PAW DFT, with waves that fade out about a cutoff of 510 eV and end at 561, a shifted 2×2×1 k-mesh and 0.2 eV of Gaussian smearing, extrapolated to none. The meta-GGA r²SCAN relaxed all the atoms, and so did the screened hybrid HSE06 for a defect that was put over 3.5 Å into the oxide. The other values, with the meta-GGA LAK's and the GGA PBEsol's, are single points on r²SCAN's structures. Each functional's last run had a search for lower electronic states, and a free spin unless a note says otherwise. A hybrid gives the oxide the widest gap of these, and is the least suited to the metal. Against 10 measured barriers for electrons, in stacks with stoichiometric interfaces, HSE06 was 1.34 eV off on average (42% of their size), mostly too low. That failed our check, as it did no better between like cases than predicting no change. Against 8 measured barriers for electrons, in stacks with oxidised interfaces, HSE06 was 0.80 eV off on average (25% of their size), mostly too low. That failed our check, as it did no better between like cases than predicting no change. A defect's shift of the barrier had the measured sign in 9 of 9 cases in HSE06, as a median over sites, though 7 of those medians were under 0.1 eV. No formation energy or size of a shift was checked. The members also differ in their sites' own bonding. The cell is neutral, so any charge on the defect comes from the electrodes, whose Fermi level sets it. Every value is for this cell's 8.6 × 10¹³ defects per cm², with no correction to a lone defect. Inside the oxide that density favours smaller charges, lowers a positive defect's levels and raises a negative one's. No value has vibrations or temperature."], "members": [{"member": "4.2 Å inside the electrode from interface 1, where N55 had six Ti", "note": "In LAK, r²SCAN and PBEsol the oxide's inner atoms hold a little charge at the Fermi level, in the tails of the electrode's states or in states of their own.", "HSE06": 2.57, "LAK": 2.83, "r²SCAN": 2.96, "PBEsol": 2.71}, {"member": "in the electrode's outer plane at interface 1, where N122 had five Ti and one Ta", "note": "In HSE06, LAK, r²SCAN and PBEsol the oxide's inner atoms hold a little charge at the Fermi level, in the tails of the electrode's states or in states of their own.", "HSE06": 3.16, "LAK": 3.34, "r²SCAN": 3.49, "PBEsol": 3.27}], "agreement": {"margin": 0.05, "all methods": {"on_each_member's_sign": {"agree": 2, "disagree": 0}, "on_each_pair's_order": {"agree": 1, "disagree": 0}}, "LAK against HSE06": {"on_each_member's_sign": {"agree": 2, "disagree": 0}, "on_each_pair's_order": {"agree": 1, "disagree": 0}, "mean_difference": 0.22, "mean_absolute_difference_as_percent_of_the_mean_size": 7.7, "mean_absolute_difference_in_changes_between_members_as_percent_of_their_mean_size": 13.6}, "r²SCAN against HSE06": {"on_each_member's_sign": {"agree": 2, "disagree": 0}, "on_each_pair's_order": {"agree": 1, "disagree": 0}, "mean_difference": 0.36, "mean_absolute_difference_as_percent_of_the_mean_size": 12.6, "mean_absolute_difference_in_changes_between_members_as_percent_of_their_mean_size": 10.2}, "PBEsol against HSE06": {"on_each_member's_sign": {"agree": 2, "disagree": 0}, "on_each_pair's_order": {"agree": 1, "disagree": 0}, "mean_difference": 0.125, "mean_absolute_difference_as_percent_of_the_mean_size": 4.4, "mean_absolute_difference_in_changes_between_members_as_percent_of_their_mean_size": 5.1}}}, {"quantity": "the shift of the electron barrier at the nearer interface, in eV", "methods_and_checks": ["Plane-wave PAW DFT, with waves that fade out about a cutoff of 510 eV and end at 561, a shifted 2×2×1 k-mesh and 0.2 eV of Gaussian smearing, extrapolated to none. The meta-GGA r²SCAN relaxed all the atoms, and so did the screened hybrid HSE06 for a defect that was put over 3.5 Å into the oxide. The other values, with the meta-GGA LAK's and the GGA PBEsol's, are single points on r²SCAN's structures. Each functional's last run had a search for lower electronic states, and a free spin unless a note says otherwise. A hybrid gives the oxide the widest gap of these, and is the least suited to the metal. Against 10 measured barriers for electrons, in stacks with stoichiometric interfaces, HSE06 was 1.34 eV off on average (42% of their size), mostly too low. That failed our check, as it did no better between like cases than predicting no change. Against 8 measured barriers for electrons, in stacks with oxidised interfaces, HSE06 was 0.80 eV off on average (25% of their size), mostly too low. That failed our check, as it did no better between like cases than predicting no change. A defect's shift of the barrier had the measured sign in 9 of 9 cases in HSE06, as a median over sites, though 7 of those medians were under 0.1 eV. No formation energy or size of a shift was checked. The members also differ in their sites' own bonding. The cell is neutral, so any charge on the defect comes from the electrodes, whose Fermi level sets it. Every value is for this cell's 8.6 × 10¹³ defects per cm², with no correction to a lone defect. Inside the oxide that density favours smaller charges, lowers a positive defect's levels and raises a negative one's. No value has vibrations or temperature."], "members": [{"member": "4.2 Å inside the electrode from interface 1, where N55 had six Ti", "note": "In LAK, r²SCAN and PBEsol the oxide's inner atoms hold a little charge at the Fermi level, in the tails of the electrode's states or in states of their own.", "HSE06": 0.01, "LAK": 0.0, "r²SCAN": 0.0, "PBEsol": -0.01}, {"member": "in the electrode's outer plane at interface 1, where N122 had five Ti and one Ta", "note": "In HSE06, LAK, r²SCAN and PBEsol the oxide's inner atoms hold a little charge at the Fermi level, in the tails of the electrode's states or in states of their own.", "HSE06": -0.01, "LAK": 0.0, "r²SCAN": -0.01, "PBEsol": -0.01}], "agreement": {"margin": 0.02, "all methods": {"on_each_member's_sign": {"agree": 0, "disagree": 0, "too_close_to_tell": 2}, "on_each_pair's_order": {"agree": 0, "disagree": 0, "too_close_to_tell": 1}}, "LAK against HSE06": {"on_each_member's_sign": {"agree": 0, "disagree": 0, "too_close_to_tell": 2}, "on_each_pair's_order": {"agree": 0, "disagree": 0, "too_close_to_tell": 1}, "mean_difference": 0.0, "mean_absolute_difference_as_percent_of_the_mean_size": null, "mean_absolute_difference_in_changes_between_members_as_percent_of_their_mean_size": null}, "r²SCAN against HSE06": {"on_each_member's_sign": {"agree": 0, "disagree": 0, "too_close_to_tell": 2}, "on_each_pair's_order": {"agree": 0, "disagree": 0, "too_close_to_tell": 1}, "mean_difference": -0.005, "mean_absolute_difference_as_percent_of_the_mean_size": null, "mean_absolute_difference_in_changes_between_members_as_percent_of_their_mean_size": null}, "PBEsol against HSE06": {"on_each_member's_sign": {"agree": 0, "disagree": 0, "too_close_to_tell": 2}, "on_each_pair's_order": {"agree": 0, "disagree": 0, "too_close_to_tell": 1}, "mean_difference": -0.01, "mean_absolute_difference_as_percent_of_the_mean_size": null, "mean_absolute_difference_in_changes_between_members_as_percent_of_their_mean_size": null}}}]}